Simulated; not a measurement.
{"formula": "MoTe2", "space_group": "P2_1/m", "property": "surface energy and work function", "of": {"face": "(0 0 1)", "terminations": ["Te, with Te at 0.60 Å and Mo at 1.95 Å beneath it as cut", "Te, with Te at 0.61 Å and Mo at 1.95 Å beneath it as cut"]}, "method": {"name": "r²SCAN+rVV10 on a slab", "program": "dft", "known_error": "In our r²SCAN tests, work functions were 0.2 eV too low on average and up to 0.7 (37 faces of 16 crystals), and five elements' mean surface energies within 21% of measurement; compounds' are untested."}, "notes": ["The surface stress is rough: in our test on one face of a metal, it went from 0.8 to 1.9 N/m with the mesh and the thickness.", "Layers, chains or molecules can stay where the learned potential left them, with forces under the limit, so the outer atoms' moves are unsure.", "The cut breaks no bond between nearest neighbours.", "The slab's two sides differ, so its energy and stress are their means, and any pair of numbers is in the order of the terminations.", "The slab is bare and stoichiometric. A learned potential (PET-OMat) chose its cut and starting positions, from which r²SCAN+rVV10 relaxed it, with its middle held. A reconstruction may have been missed, and no other thickness was tried.", "The values leave out spin–orbit coupling."], "structure": {"cell": {"a": 6.321, "b": 3.493, "c": 14.178, "beta": 92.65}, "sites": [["Mo", "2e", 0.1791, 0.25, 0.4929], ["Mo", "2e", 0.6807, 0.25, 0.0074], ["Te", "2e", 0.0838, 0.25, 0.1022], ["Te", "2e", 0.4078, 0.25, 0.8549], ["Te", "2e", 0.5614, 0.25, 0.3976], ["Te", "2e", 0.9356, 0.25, 0.645]], "relaxed_in": "r²SCAN+rVV10", "starting_structure": "a calculated one from the Materials Project", "slab": {"atoms": 12, "thickness_A": 14.2, "surface_cell": {"a": 3.49, "b": 6.32, "gamma": 90.0}}}, "values": {"mean_surface_energy_J_per_m2": 0.18, "cleavage_energy_meV_per_A2": 22.7, "work_function_eV": [4.74, 4.76], "mean_tensile_surface_stress_averaged_over_directions_N_per_m": 0.3, "outer_atoms_move_out_from_slab_middle_A": [{"Te": 0.0}, {"Te": 0.0}]}, "measured": ["Measured on MoTe2 (1T' (monoclinic), P21/m): work function 4.17 eV (film, 10.7 nm, (001) face, UPS).", "Measured on MoTe2 (1T' (monoclinic), P21/m): work function 4.43 eV (film, 35.1 nm, (001) face, UPS)."], "ground_state": {"method": "r²SCAN+rVV10", "program": "dft", "energy_above_hull_meV_per_atom": 15, "magnetic_order": "none"}, "notes_on_the_results": {"notes": ["The remaining notes are on the crystal's structure and ground state.", "The crystal lies 15 meV per atom above another structure of this formula, a measured one (COD 9009147) in space group P6_3/mmc."]}, "run_times": {"this_property": ["The learned potential PET-OMat, first guess at the structure, which DFT may not use (12 atoms): 11 s on 4 vCPUs (Intel Xeon).", "The learned potential PET-OMat, screening and relaxations of candidate slabs (at most 112 atoms, 14 faces): 5.0 min on 16 vCPUs (AMD EPYC).", "r²SCAN+rVV10 relaxation in a fixed cell (12 atoms, 66 k-points, cell with vacuum, 4 steps): 20 s on 16 vCPUs (AMD EPYC).", "r²SCAN+rVV10 single point (12 atoms, 144 k-points, cell with vacuum): 23 s on 16 vCPUs (AMD EPYC).", "r²SCAN+rVV10 single point (12 atoms, 720 k-points): 4 s on one H100 GPU.", "Together these used 92 vCPU-minutes and 4 s of an H100."]}}